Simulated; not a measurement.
{"formula": "B4C", "space_group": "Cm", "property": "Seebeck coefficient against doping and temperature", "of": {"carriers": "electrons"}, "method": {"name": "Boltzmann equation at a constant relaxation time, on r²SCAN's bands with spin–orbit coupling", "program": "The DFT code and BoltzTraP2 26.3.1", "known_error": "In our only tests with gaps over 1 eV in r²SCAN, on three oxides and TiCoSb, whose gaps reach 2.2 eV, it fell short of all 14 measured coefficients, typically by a third."}, "notes": ["BoltzTraP2 interpolated the bands from 640 k-points that symmetry leaves distinct, and misses further points near the edges by about 1 meV.", "Each mass is that of one parabolic band with as many electrons and the same conductivity or Seebeck coefficient.", "The values without an axis are for grains of all orientations side by side. In so low a symmetry the axes are the conductivity's principal ones, which are found anew at each doping and temperature.", "While one sign of carrier conducts, the coefficient depends on how the relaxation time changes with energy, and not on its length. The second set of values has scattering in proportion to the density of states, which in doped crystals missed measurements by more, nearly always falling short, and sometimes had the wrong sign.", "Doping only moves the Fermi level in the static crystal's bands, which is crude at 10²¹ per cm³. Phonon drag and polarons are left out, and whether the crystal can be so doped or so heated isn't calculated.", "The remaining notes are on the crystal's structure and ground state.", "The gap in r²SCAN is typically 20 to 30% too narrow, by our tests."], "caution": "Some of these results are doubtful; see the notes after them.", "values": {"net_doping_per_cm3": [1e+18, 1e+19, 1e+20, 1e+21], "seebeck_coefficient_microvolt_per_K": {"300 K": [-598, -400, -212, -73], "600 K": [-696, -498, -303, -132], "900 K": [-752, -554, -357, -173]}, "seebeck_coefficient_with_scattering_by_density_of_states_microvolt_per_K": {"300 K": [-524, -328, -154, -36], "600 K": [-627, -429, -237, -77], "900 K": [-685, -487, -291, -116]}, "seebeck_coefficient_by_axis_microvolt_per_K": {"best conducting": {"300 K": [-583, -387, -203, -71], "600 K": [-687, -489, -295, -125], "900 K": [-743, -544, -348, -165]}, "second": {"300 K": [-612, -414, -220, -72], "600 K": [-699, -501, -304, -128], "900 K": [-749, -551, -353, -166]}, "third": {"300 K": [-614, -415, -221, -78], "600 K": [-712, -514, -319, -152], "900 K": [-777, -579, -382, -199]}}, "conductivity_over_relaxation_time_1e18_per_ohm_m_s": {"300 K": [0.041, 0.41, 4.1, 38], "600 K": [0.039, 0.39, 3.8, 36], "900 K": [0.036, 0.36, 3.5, 33]}, "conductivity_over_relaxation_time_by_axis_1e18_per_ohm_m_s": {"best conducting": {"300 K": [0.063, 0.63, 6.1, 53], "600 K": [0.055, 0.55, 5.4, 48], "900 K": [0.048, 0.48, 4.8, 44]}, "second": {"300 K": [0.037, 0.38, 3.9, 38], "600 K": [0.038, 0.38, 3.8, 35], "900 K": [0.035, 0.35, 3.4, 32]}, "third": {"300 K": [0.022, 0.22, 2.3, 23], "600 K": [0.023, 0.23, 2.3, 23], "900 K": [0.024, 0.24, 2.4, 23]}}, "fermi_level_above_the_conduction_band_bottom_eV": {"300 K": [-0.11, -0.05, 0.02, 0.15], "600 K": [-0.28, -0.16, -0.03, 0.13], "900 K": [-0.48, -0.3, -0.11, 0.1]}, "conductivity_mass_in_electron_masses": {"300 K": [0.69, 0.69, 0.69, 0.74], "600 K": [0.73, 0.73, 0.73, 0.79], "900 K": [0.79, 0.79, 0.8, 0.86]}, "seebeck_mass_in_electron_masses": {"300 K": [2.2, 2.2, 2.3, 2.5], "600 K": [2.4, 2.4, 2.4, 2.5], "900 K": [2.5, 2.5, 2.5, 2.5]}, "highest_power_factor_over_relaxation_time_1e10_W_per_m_K2_s": {"300 K": 22, "600 K": 62, "900 K": 99}, "doping_at_that_power_factor_per_cm3": {"300 K": 4e+20, "600 K": 9e+20, "900 K": 1e+21}, "seebeck_coefficient_at_that_power_factor_microvolt_per_K": {"300 K": -120, "600 K": -136, "900 K": -173}, "gap_of_these_bands_eV": 3.22}, "structure": {"cell": {"a": 8.753, "b": 5.594, "c": 5.045, "beta": 118.8}, "sites": [["B", "2a", 0, 0, 0], ["B", "2a", 0.1852, 0, 0.6568], ["B", "2a", 0.3834, 0, 0.6312], ["B", "2a", 0.6939, 0, 0.8083], ["B", "4b", 0.0249, 0.1625, 0.324], ["B", "4b", 0.1327, 0.2568, 0.1185], ["B", "4b", 0.2509, 0.2543, 0.5141], ["B", "4b", 0.3566, 0.161, 0.304], ["C", "2a", 0.1965, 0, 0.9944], ["C", "2a", 0.5729, 0, 0.9232], ["C", "2a", 0.8177, 0, 0.701]], "relaxed_in": "r²SCAN", "starting_structure": "a calculated one from the Alexandria database"}, "ground_state": {"method": "r²SCAN", "program": "dft", "energy_above_hull_meV_per_atom": 0, "magnetic_order": "none"}, "notes_on_the_results": {"notes": ["The bands have a gap of 3.22 eV, against a gap of 3.22 eV without spin–orbit coupling.", "Within 0.3 eV of their bottom, the conduction bands have minima at the zone-boundary point k = (0, 0, 0.5) (one valley), at the zone-boundary point k = (0.5, 0.5, 0) (2 valleys, 0.02 eV higher) and at the zone-boundary point k = (1, 0, −0.5) (one valley, 0.02 eV higher). Here k is in the reciprocal axes of the conventional cell. Valleys with a barrier of under 15 meV between them count as one.", "The highest power factor is sought among the dopings of 10¹⁷ to 10²¹ per cm³ that give the coefficient the carriers' own sign, and leave the Fermi level within 0.5 eV of the gap. At 900 K it is still rising at one of those limits."]}, "run_times": {"this_property": ["r²SCAN+SOC single point with band energies, 3 runs (15 atoms, 80 k-points): from 32 s (bands at 258 k-points) to 36 s (bands at 116 k-points) on 16 vCPUs, summing to 1.7 min.", "BoltzTraP2, band interpolation and Boltzmann transport (15 atoms, 7 bands, 640 irreducible k-points): 17 s on 4 vCPUs (AMD EPYC).", "BoltzTraP2, band interpolation and search for valleys (15 atoms, 7 bands, 640 irreducible k-points): 11 s on 4 vCPUs (AMD EPYC).", "Together these used 29 vCPU-minutes."]}}